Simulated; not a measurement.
{"formula": "BaWO4", "space_group": "I4_1/a", "property": "how the gap and the moments change with volume and pressure", "method": {"name": "a calculation under pressure, starting from the crystal as relaxed in vdW-DF2", "program": "VASP 6.6.1", "run_in": "vdW-DF2", "as_run": ["VASP calculated the response to pressure, in vdW-DF2."], "in_general": "The crystal is held at 2% less and more volume, or 1% if its gap is narrow, with its shape and atoms relaxed, in the ground state's own method and magnetic order. The gap is that method's own, and not a hybrid's. No slope counts where the two sides differ widely, as when another band edge or spin state takes over. Our DFT code or VASP gives each cell's forces, stress, moments and levels. Our DFT code relaxes the atoms, and our own scripts do so for VASP, whose stress they correct for its cutoff. They also choose the cells and take differences."}, "structure": {"origin_choice": 2, "cell": {"a": 5.748, "c": 13.048}, "sites": [["Ba", "4a", 0, 0.25, 0.125], ["W", "4b", 0, 0.25, 0.625], ["O", "16f", 0.1225, 0.0172, 0.7026]], "relaxed_in": "vdW-DF2", "starting_structure": "a calculated one from the Materials Project"}, "values": {"gap's_slope_with_the_logarithm_of_the_volume_in_eV": -0.56, "gap's_slope_with_pressure_in_meV_per_GPa": 9.5, "least_direct_gap's_slope_with_the_logarithm_of_the_volume_in_eV": -0.56, "growth_of_the_moments_for_1%_more_volume_in_%": null, "bulk_modulus_under_hydrostatic_pressure_in_GPa": 58}, "notes_on_the_results": {"notes": ["VASP calculated the response to pressure, in vdW-DF2.", "Under pressure: with 2% less and more volume (steps of 0.02 in ln V), and the shape and atoms relaxed, the pressure changes by +1.22 and −1.11 GPa, which is a bulk modulus of 58.4 GPa. Each 1% of volume changes a by 0.29% and c by 0.42%.", "The vdW-DF2 gap changes by +10 meV when squeezed and by −12 meV when stretched, so dE/d ln V is −0.56 eV and dE/dP is 9.5 meV per GPa.", "The gap stays direct, so the least direct gap has the same slope."]}, "run_times": {"this_calculation": ["The learned potential PET-OMat, finite-difference Hessian to precondition DFT's relaxation, 5 runs (12 atoms): 8 to 11 s each on 4 vCPUs (AMD EPYC), summing to 49 s.", "VASP, vdW-DF2 relaxation in a fixed cell, 5 runs (12 atoms, 200 k-points): from 2.9 min (2 steps) to 5.4 min (3 steps) on 16 vCPUs, summing to 20 min.", "VASP, vdW-DF2 single point with band energies, 3 runs (12 atoms, 4×4×4 k-mesh, bands at 37 k-points): 94 s to 1.9 min each on 16 vCPUs, summing to 5.3 min.", "Together these used 6.8 vCPU-hours."]}}